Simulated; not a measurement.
{"formula": "BaCaB2O5", "space_group": "P2_1/c", "property": "band gap", "method": {"name": "HSE06, without phonons or spin–orbit coupling, but for the values that name the coupling", "program": "dft"}, "values": {"band_gap_eV": 6.27, "gap_type": "direct", "valence_top_at": "Γ", "conduction_bottom_at": "Γ", "least_direct_gap_eV": 6.27, "band_gap_with_spin_orbit_eV": 6.27}, "structure": {"cell": {"a": 6.564, "b": 20.587, "c": 8.223, "beta": 117.02}, "sites": [["Ba", "4e", 0.0077, 0.2212, 0.2684], ["Ba", "4e", 0.4778, 0.0313, 0.2383], ["Ca", "4e", 0.011, 0.5853, 0.7682], ["Ca", "4e", 0.4954, 0.1635, 0.7484], ["B", "4e", 0.1346, 0.5585, 0.4253], ["B", "4e", 0.1453, 0.0652, 0.4075], ["B", "4e", 0.3472, 0.6911, 0.0847], ["B", "4e", 0.3715, 0.1877, 0.0827], ["O", "4e", 0.0481, 0.0908, 0.2228], ["O", "4e", 0.1614, 0.1072, 0.5393], ["O", "4e", 0.2171, 0.5851, 0.5943], ["O", "4e", 0.2191, 0.5031, 0.389], ["O", "4e", 0.2291, 0.0042, 0.4314], ["O", "4e", 0.273, 0.7471, 0.5762], ["O", "4e", 0.2813, 0.2438, 0.1077], ["O", "4e", 0.2913, 0.1548, 0.9225], ["O", "4e", 0.3225, 0.6546, 0.9403], ["O", "4e", 0.4412, 0.6599, 0.2614]], "relaxed_in": "r²SCAN", "starting_structure": "a calculated one from the Materials Project"}, "ground_state": {"method": "r²SCAN", "program": "dft", "energy_above_hull_meV_per_atom": 2, "band_gap_eV": 5.18, "magnetic_order": "none"}, "notes_on_the_results": {"notes": ["Spin–orbit coupling doesn't change the gap in r²SCAN on this structure, and so is taken not to change HSE06's."], "on_the_method": {"known_error": "In our tests on 19 crystals other than halides to which it gave over 6 eV, HSE06 missed the measured gap, mostly an edge of absorption, by 0.65 eV on average, and was usually too narrow."}}, "run_times": {"this_property": ["HSE06 single point with band energies (72 atoms, 9 k-points, bands at 7 k-points): 60 s on 32 vCPUs (AMD EPYC).", "r²SCAN+SOC single point with band energies (72 atoms, 10 k-points, with a search for the band edges over many further k-points): 2.1 min on 16 vCPUs (AMD EPYC).", "Together these used 65 vCPU-minutes.", "Of these, the runs added for a study of the band edges with spin–orbit coupling (methods run: r²SCAN+SOC) used 33 vCPU-minutes.", "A calculation may also rest on runs that weren't added for it."]}}